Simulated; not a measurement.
{"formula": "Ca2LaPt2", "space_group": "P2_1/m", "property": "relaxed structure and formation energy", "method": {"name": "r²SCAN", "program": "our DFT code", "known_error": "On alloys and other crystals with few anions or none in our tests, it missed measured formation enthalpies by 0.05 eV per atom and volumes by 1.5% on average. Its competing phases and elements may have used any of our builds. Put on one zero, their energies agreed within 0.13 meV per atom in nine of ten, but about one magnetic run in fifty ended in another state."}, "notes": ["A learned potential took the relaxation's first steps, and DFT finished it. No distortion of lower symmetry was looked for, except any that an order of spins or orbitals brings, so the crystal may be unstable against one.", "The values with spin–orbit coupling rest on a further run, with no atom moved. All the others leave it out. In our tests on six compounds, our DFT code and VASP differed by 0.01 eV per atom on average in the coupling's effect on the formation energy.", "The hull is built from a list of measured and predicted phases of these elements, in the same method. Most of those were relaxed by a learned potential and then loosely by DFT, which in a few left the potential's cell as it was.", "In our tests the cohesive energies of 22 transition metals missed by 0.4 eV per atom on average, and a compound carries its elements' errors in proportion.", "The states at the Fermi level are averaged over about 0.1 eV.", "A label such as Ca1 counts that element's sites, in the structure's order.", "The formation energy is relative to fcc Ca, double hcp La and fcc Pt.", "Our list of phases has no other structure of this formula, so none was compared."], "structure": {"cell": {"a": 5.762, "b": 4.421, "c": 11.17, "beta": 101.51}, "sites": [["Ca", "2e", 0.0498, 0.25, 0.2853], ["Ca", "2e", 0.7123, 0.25, 0.9624], ["La", "2e", 0.4085, 0.25, 0.6282], ["Pt", "2e", 0.503, 0.25, 0.1879], ["Pt", "2e", 0.8558, 0.25, 0.5294]], "relaxed_in": "r²SCAN", "before_relaxation": {"source": "a calculated one from the Alexandria database", "space_group": "P2_1/m", "cell": {"a": 5.778, "b": 4.456, "c": 11.172, "beta": 101.58}, "sites": [["Ca", "2e", 0.0518, 0.25, 0.2852], ["Ca", "2e", 0.7138, 0.25, 0.9618], ["La", "2e", 0.4062, 0.25, 0.6275], ["Pt", "2e", 0.5059, 0.25, 0.1879], ["Pt", "2e", 0.854, 0.25, 0.5298]]}}, "values": {"formation_energy_eV_per_atom": -0.973, "energy_above_hull_meV_per_atom": 28, "cohesive_energy_eV_per_atom": 4.86, "band_gap_eV": 0.0, "states_at_fermi_level_per_eV_per_atom": 0.5, "unenhanced_sommerfeld_coefficient_mJ_per_K2_per_mol_of_atoms": 1.17, "density_g_per_cm3": 7.26, "volume_Å3_per_atom": 27.88, "magnetic_order": "none", "formation_energy_with_spin_orbit_eV_per_atom": -0.933, "band_gap_with_spin_orbit_eV": 0.0, "states_at_fermi_level_with_spin_orbit_per_eV_per_atom": 0.49, "dimensions_of_bonding": 3, "is_polar": false, "nearest_neighbours_Å": {"Ca–Pt": 2.9, "Pt–Pt": 2.92, "La–Pt": 2.99}, "neighbours": {"Ca1": "5 Pt at 3.00 to 3.15 Å, 4 La (2 at 3.72 and 2 at 3.79 Å) and 1 Ca at 3.74 Å", "Ca2": "3 Pt (2 at 2.90 and 1 at 3.00 Å) and 3 Ca (2 at 3.52 and 1 at 3.74 Å)", "La": "6 Pt at 2.99 to 3.16 Å, 5 Ca (2 at 3.72 and 3 at 3.79 Å) and 2 La at 3.93 Å", "Pt1": "5 Ca at 2.90 to 3.12 Å and 2 La at 2.99 Å", "Pt2": "2 Pt at 2.92 Å, 4 La (1 at 3.00, 2 at 3.04 and 1 at 3.16 Å) and 3 Ca (2 at 3.00 and 1 at 3.15 Å)"}, "lowest_mixture_of_other_formulas": [{"formula": "Ca7Pt3", "space_group": "Pnma", "share_of_atoms": 0.4, "formation_energy_eV_per_atom": -0.769, "structure_is_by_analogy": true}, {"formula": "Ca3La2Pt4", "space_group": "P2_1/c", "share_of_atoms": 0.36, "formation_energy_eV_per_atom": -1.076, "structure_is_from": "Alexandria"}, {"formula": "LaPt", "space_group": "Cmcm", "share_of_atoms": 0.24, "formation_energy_eV_per_atom": -1.273, "structure_is_from": "the Materials Project"}], "energy_above_that_mixture_meV_per_atom": 28}, "notes_on_the_results": {"notes": ["The relaxed crystal is itself among the listed phases, one from Alexandria.", "No lower state came from starting with parallel spins."]}, "run_times": {"relaxation_and_ground_state": ["The learned potential PET-MAD, first guess at the structure, which DFT may not use (10 atoms): 17 s on 4 vCPUs (Intel Xeon).", "Our DFT code, r²SCAN single point, 2 runs (10 atoms): 15 s (126 k-points, light settings) and 27 s (36 k-points, spin-polarised) on 4 vCPUs (AMD EPYC).", "Our DFT code, r²SCAN single point, 3 runs (10 atoms): from 8 s (126 k-points, spin-polarised, light settings) to 10 s (324 k-points) on 16 vCPUs (AMD EPYC), summing to 27 s.", "Our DFT code, r²SCAN relaxation (10 atoms, 150 k-points, 6 steps): 16 s on 16 vCPUs (AMD EPYC).", "Our DFT code, r²SCAN single point with band energies (10 atoms, 168 k-points, bands at 226 k-points): 18 s on 16 vCPUs (AMD EPYC).", "Our DFT code, r²SCAN single point with density of states (10 atoms, 64 k-points, 512-point k-mesh for the density of states): 12 s on 16 vCPUs (AMD EPYC).", "Our DFT code, r²SCAN+SOC single point with density of states (10 atoms, 64 k-points, 512-point k-mesh for the density of states): 56 s on 16 vCPUs (AMD EPYC).", "Together these used 38 vCPU-minutes."]}}